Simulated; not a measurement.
{"formula": "Nb2Ga0.25Sn0.75C", "space_group": "P6_3/mmc", "property": "random alloy", "of": {"alloy": "Nb2Ga1-xSnxC", "x": 0.75}, "method": {"name": "r²SCAN on a special quasirandom cell of 64 atoms, at 0 K and without the entropy of mixing", "program": "The DFT code, and icet 4.0 for the arrangement", "known_error": "We have no test on such alloys, and in our tests on eight alloys of two metals, the mixing energy missed the measured or fitted one by 17 meV per atom on average, and by 48 in Cu–Au."}, "notes": ["Neither end member was found to have moments, and the cell was calculated without spin.", "The cell holds only 4 Ga atoms, so it is a rough stand-in for a random alloy.", "The distances are means over each shared site's 12 nearest atoms.", "r²SCAN puts grey tin, the reference for Sn, about 0.1 eV per atom too far below white tin, the metal (against the real difference in Mehl et al., arXiv:2010.07168). So a metal's formation energy can be about 0.1 eV too high for each Sn atom, as our fit to measured intermetallics also finds, with a wide scatter. That changes its energy above the hull only where elemental Sn is a competing phase."], "structure": {"cell": {"a": 3.226, "c": 13.785}, "sites": [["Nb", "4f", "1/3", "2/3", 0.5844], [{"Ga": 0.25, "Sn": 0.75}, "2c", "1/3", "2/3", 0.25], ["C", "2a", 0, 0, 0]], "relaxed_in": "r²SCAN", "starting_structure": "one between the relaxed Nb2GaC and Nb2SnC, both begun in the structure of Nb2GaC, which is a calculated one from the Materials Project"}, "values": {"mixing_energy_meV_per_atom": 1.4, "interaction_parameter_eV_per_shared_site": 0.031, "formation_energy_eV_per_atom": -0.514, "density_g_per_cm3": 8.13, "volume_Å3_per_atom": 15.53, "volume_above_vegards_law_percent": 0.0, "mean_nearest_neighbour_distances_Å": {"Nb–Ga": 2.92, "Nb–Sn": 2.95, "Ga–Ga": 3.17, "Ga–Sn": 3.2, "Sn–Sn": 3.25}}, "ground_state": {"method": "r²SCAN", "program": "dft", "energy_above_hull_meV_per_atom": 1}, "notes_on_the_results": {"notes": ["The mixing energy takes the end members on the cell's own k-points, and would be 0.9 meV per atom with them on their usual meshes. In our tests on small cells of metals, the k-points left errors of up to 4 meV per atom in the mixing energy.", "The structure is the supercell's average, in Nb2GaC's symmetry, and the atoms lie up to 0.09 Å from its sites. A learned potential took the relaxation's first steps, and DFT finished it.", "The formation energy is relative to bcc Nb, grey Sn, α-Ga and graphite."]}, "run_times": {"this_property": ["r²SCAN single point, 5 runs (8 atoms): from 4 s (363 k-points, light settings) to 10 s (363 k-points, spin-polarised, light settings) on 4 vCPUs, summing to 35 s.", "r²SCAN relaxation (8 atoms, 432 k-points, 5 steps): 16 s on 4 vCPUs (AMD EPYC 7R43).", "r²SCAN single point with band energies (8 atoms, 441 k-points, bands at 164 k-points): 15 s on 4 vCPUs (Intel Xeon 6975P-C).", "The learned potential PET-MAD, first guess at the structure, which DFT may not use (8 atoms): 12 s on 4 vCPUs (AMD EPYC).", "r²SCAN single point, 7 runs (8 atoms): from 4 s (363 k-points, light settings) to 67 s (864 k-points) on 4 vCPUs (Intel Xeon), summing to 3.0 min.", "r²SCAN single point (64 atoms, 108 k-points): 4.8 min on 16 vCPUs (Intel Xeon).", "r²SCAN relaxation (8 atoms, 432 k-points, 4 steps): 15 s on 4 vCPUs (Intel Xeon).", "r²SCAN relaxation, 2 runs (4 steps): 11 s (8 atoms, 900 k-points) and 5.3 min (64 atoms, 50 k-points) on 16 vCPUs (Intel Xeon).", "r²SCAN single point with band energies (8 atoms, 432 k-points, bands at 150 k-points): 18 s on 4 vCPUs (Intel Xeon).", "The learned potential PET-MAD, relaxations of the shaken end members, with the choice of their supercell (64 atoms): 32 s on 4 vCPUs (AMD EPYC).", "icet and the learned potential PET-MAD, search for a special quasirandom structure, and its relaxation to start DFT from (64 atoms): 45 s on 4 vCPUs (AMD EPYC).", "Together these used 3.1 vCPU-hours.", "Its runs, timed or not, include those on its pure end members."]}}